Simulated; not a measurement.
{"formula": "YRhNpO6", "space_group": "P-31c", "property": "magnetic ground state among collinear orders", "method": {"name": "r²SCAN", "program": "dft", "known_error": "On compounds of Ce, Yb and the actinides in our tests, it told rightly whether a magnet has a net moment or is an antiferromagnet in 29 of 41, and gave moments to 30 of 43 that have no magnetic order."}, "notes": ["The moments are spins alone, and a site's is that within a sphere whose radius is about 0.4 of its atom's shortest bond.", "The values with spin–orbit coupling rest on a further run, with no atom moved and the spins started along c. All the others leave it out. A small change in an actinide's spin doesn't show that the coupling matters little.", "A partly filled 5f shell has several states in r²SCAN, and a calculation can end in one that is up to 0.1 eV per atom above the lowest, with another gap and another ranking of the magnetic orders.", "The moments on neptunium are the spins alone, without the orbital moment, which opposes the spin and is usually as large or larger. The real moments on neptunium, and their order, may be quite different, or they may vanish.", "r²SCAN puts the filled 5f levels of neptunium too high and the empty ones too low, so the real gap may be much wider than r²SCAN's, as it was by 1.5 to 2 eV in our tests of three dioxides.", "With spin–orbit coupling a gap in r²SCAN is usually too narrow, so it needn't be nearer the real one than the gap without."], "caution": "Some of these results are doubtful; see the notes after them.", "values": {"magnetic_order": "ferromagnetic", "kind_of_order_is_decided_in_this_method": false, "net_moment_μB_per_formula_unit": 1.0, "magnetisation_T": 0.098, "site_moments_μB": {"Np": 1.07, "O": -0.05}, "with_spin_orbit": {"sizes_of_spin_moments_μB": {"Np": 0.97}, "net_spin_moment_μB_per_formula_unit": 0.94}, "without_it_on_the_same_k_points": {"sizes_of_spin_moments_μB": {"Np": 1.07}, "net_spin_moment_μB_per_formula_unit": 1.0}, "list_of_orders": [{"order": "spins opposed in 2/3 of the Np–Np pairs at 5.22 Å and 1/3 at 5.89 Å", "energy_meV_per_magnetic_atom": -0.2}, {"order": "spins opposed in none of the Np–Np pairs at 5.22 Å and all at 5.89 Å", "energy_meV_per_magnetic_atom": -0.1}, {"order": "spins opposed in none of the Np–Np pairs at 5.22 Å and half at 5.89 Å", "energy_meV_per_magnetic_atom": -0.1}, {"order": "spins opposed in 2/3 of the Np–Np pairs at 5.22 Å and half at 5.89 Å", "energy_meV_per_magnetic_atom": 0.0}, {"order": "parallel spins", "energy_meV_per_magnetic_atom": 0}]}, "structure": {"cell": {"a": 5.222, "c": 10.123}, "sites": [["Y", "2b", 0, 0, 0], ["Rh", "2c", "1/3", "2/3", 0.25], ["Np", "2d", "2/3", "1/3", 0.25], ["O", "12i", 0.0077, 0.3504, 0.1367]], "relaxed_in": "r²SCAN", "starting_structure": "a calculated one from the Alexandria database"}, "ground_state": {"method": "r²SCAN", "program": "dft", "energy_above_hull_meV_per_atom": 18}, "notes_on_the_results": {"notes": ["By their coarse meshes of k-points, the list's energies can be several meV off.", "The lowest orders that were compared lie within 1 meV per magnetic atom of each other, so in this method the crystal would order only below about 10 K, if at all, unless other pairs of spins couple more strongly.", "The magnetic order is undecided, since the lowest states are too close to rank with confidence. One of them has opposed spins and no net moment, and the values are for another.", "No state is clearly lower than this one, of those found from seven collinear starts. The list's distances and energies, per Np, are from rougher runs with fewer k-points, on the structure relaxed from parallel spins. With the two compared states relaxed and with the full k-points, the lowest of them lies 0.1 meV per Np below this state, which is too little to count. The list leaves out further states, from +0.1 up."]}}